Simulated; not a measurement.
{"formula": "Hf2ZrRh", "space_group": "P4/mmm", "property": "relaxed structure and formation energy", "method": {"name": "r²SCAN", "program": "dft", "known_error": "On alloys and other crystals with few anions or none in our tests, it missed measured formation enthalpies by 0.05 eV per atom and volumes by 1.5% on average. Its competing phases and elements may have used any of our builds. Put on one zero, their energies agreed within 0.13 meV per atom in nine of ten, but about one magnetic run in fifty ended in another state."}, "notes": ["A learned potential took the relaxation's first steps, and DFT finished it. No distortion of lower symmetry was looked for, except any that an order of spins or orbitals brings, so the crystal may be unstable against one.", "The values with spin–orbit coupling rest on a further run, with no atom moved. All the others leave it out.", "The hull is built from a list of measured and predicted phases of these elements, in the same method. Most of those were relaxed by a learned potential and then loosely by DFT, which in a few left the potential's cell as it was.", "In our tests the cohesive energies of 22 transition metals missed by 0.4 eV per atom on average, and a compound carries its elements' errors in proportion.", "The states at the Fermi level are averaged over about 0.1 eV.", "The formation energy is relative to hcp Hf, ω-Zr (lower in r²SCAN than its usual form) and fcc Rh.", "Our list of phases has no other structure of this formula, so none was compared."], "structure": {"cell": {"a": 3.28, "c": 7.35}, "sites": [["Hf", "2g", 0, 0, 0.2827], ["Zr", "1c", 0.5, 0.5, 0], ["Rh", "1d", 0.5, 0.5, 0.5]], "relaxed_in": "r²SCAN", "before_relaxation": {"source": "a calculated one from the Alexandria database", "space_group": "P4/mmm", "cell": {"a": 3.294, "c": 7.352}, "sites": [["Hf", "2g", 0, 0, 0.2824], ["Zr", "1c", 0.5, 0.5, 0], ["Rh", "1d", 0.5, 0.5, 0.5]]}}, "values": {"formation_energy_eV_per_atom": -0.457, "energy_above_hull_meV_per_atom": 30, "cohesive_energy_eV_per_atom": 6.42, "band_gap_eV": 0.0, "states_at_fermi_level_per_eV_per_atom": 0.86, "unenhanced_sommerfeld_coefficient_mJ_per_K2_per_mol_of_atoms": 2.02, "density_g_per_cm3": 11.58, "volume_Å3_per_atom": 19.76, "magnetic_order": "none", "formation_energy_with_spin_orbit_eV_per_atom": -0.462, "band_gap_with_spin_orbit_eV": 0.0, "states_at_fermi_level_with_spin_orbit_per_eV_per_atom": 0.86, "dimensions_of_bonding": 3, "is_polar": false, "nearest_neighbours_Å": {"Hf–Rh": 2.82, "Hf–Zr": 3.11}, "neighbours": {"Hf": "4 Rh at 2.82 Å, 4 Zr at 3.11 Å and 5 Hf (1 at 3.19 and 4 at 3.28 Å)", "Zr": "8 Hf at 3.11 Å and 4 Zr at 3.28 Å", "Rh": "8 Hf at 2.82 Å and 4 Rh at 3.28 Å"}, "shortest_distances_of_other_pairs_Å": {"Zr–Rh": 3.67}, "lowest_mixture_of_other_formulas": [{"formula": "Hf2Rh", "space_group": "Fd-3m", "share_of_atoms": 0.375, "formation_energy_eV_per_atom": -0.639, "structure_is_from": "the Materials Project"}, {"formula": "HfZr2", "space_group": "P6/mmm", "share_of_atoms": 0.375, "formation_energy_eV_per_atom": -0.03, "structure_is_from": "OQMD"}, {"formula": "HfRh", "space_group": "Cmcm", "share_of_atoms": 0.25, "formation_energy_eV_per_atom": -0.946, "structure_is_by_analogy": true}], "energy_above_that_mixture_meV_per_atom": 30}, "notes_on_the_results": {"notes": ["No lower state came from starting with parallel or opposed spins."]}, "run_times": {"relaxation_and_ground_state": ["The learned potential PET-MAD, first guess at the structure, which DFT may not use (4 atoms): 12 s on 4 vCPUs (AMD EPYC).", "r²SCAN single point, 17 runs: from 6 s (4 atoms, 384 k-points, light settings) to 28 s (8 atoms, 256 k-points, spin-polarised, light settings) on 4 vCPUs (AMD EPYC), summing to 3.9 min.", "r²SCAN relaxation (4 atoms, 486 k-points, 5 steps): 16 s on 4 vCPUs (AMD EPYC).", "r²SCAN relaxation (4 atoms, 2,700 k-points, 5 steps): 11 s on 16 vCPUs (AMD EPYC).", "r²SCAN single point with band energies (4 atoms, 576 k-points, bands at 256 k-points): 17 s on 4 vCPUs (AMD EPYC).", "r²SCAN single point with density of states (4 atoms, 2,000 k-points): 19 s on 4 vCPUs (AMD EPYC).", "r²SCAN+SOC single point with density of states (4 atoms, 2,000 k-points): 21 s on 16 vCPUs (AMD EPYC).", "Together these used 28 vCPU-minutes."]}}